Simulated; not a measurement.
{"property": "migration barrier of a dopant or an impurity", "host": "InGaZnO4", "host_structure": "ordered crystalline", "guest": "Ge", "defect": "interstitial Ge", "charge": 4, "unpaired_electrons": 0, "choice_of_charge": "A rough first look in r²SCAN tried the charges +4, +2 and 0, and set aside 0, for which it had no lowest form that held its carriers. This one was taken as the lowest of the rest over part of the gap. It needn't be the stable one at a given Fermi level.", "definition": "The highest point of the lowest path that was found on which the guest can travel without end in at least one direction, counted from the defect's lowest form (a form is a relaxed local minimum), at a fixed charge and spin. As for diffusion in equilibrium, the path needn't pass through that form, though a guest that starts there has to get out of it first. The guest may take a host atom's site while that atom stays beside it (within 3.3 Å for the lowest form, unless the path has a lower one, and about 4.6 Å on the way, or 0.3 Å more in the larger cell). It leaves out the energy to form the defect, and any trapping at others.", "method": "Plane-wave PAW DFT in our DFT code, on the host's r²SCAN lattice, with the supercell fixed and all atoms free. Forms were relaxed from many starts and joined by climbing-image elastic bands, in r²SCAN at 420 eV, in 84 sites with one mean-value k-point. The search then went on from its low forms and hops in 252 sites with one mean-value k-point. In all it took 203 relaxations and 171 bands in r²SCAN. r²SCAN's barrier is from single points on the deciding structures, at 520 eV with 2×2×2 k-points. HSE06's adds to each of those the change from r²SCAN to HSE06 in the 84-site cell, where both relaxed the forms and the bands. HSE06 had no search of its own. The barrier has no spin polarisation. Single points at 420 eV, with the searches' k-points, then tested the lowest form and the highest saddle against r²SCAN's triplet and, if that lay under 2.5 eV above, against a start with opposite spins. Warnings about magnetism can come from those. A charged cell has a uniform background, and no correction, which would nearly cancel in a barrier. There is no zero-point, thermal, spin–orbit or added dispersion term.", "known_errors": "Against measured barriers of interstitials, r²SCAN missed 13 in covalent semiconductors, mostly silicon, by 0.11 eV on average (at worst 0.75 too low); 5 of H, Li and He in TiO₂, SnO₂ and In₂O₃ by 0.42 eV on average (at worst 1.15 too low); and 10 loosely measured ones, most in nitrides, by 0.43 eV on average (at worst 1.15 too low). HSE06 did about as well. None was of a halogen or in HfO₂, ZrO₂ or Al₂O₃, and a measured barrier can include trapping or be along a harder direction. The search can miss a lower form or path. A second one, with other random starts and twice the effort, moved 3 of 97 barriers by over 0.1 eV. VASP, on the same structures, came within 0.02 eV of 18 r²SCAN barriers of closed-shell defects in hosts with a gap, on average, and 0.11 at worst.", "doubts": ["Some of these results are doubtful; see the notes after them."], "migration_barrier_eV": {"r2SCAN": 1.46, "HSE06": 1.28}, "r2SCAN_barrier_is_for_travel": "along [0 1 0]", "directions": {"about": "These are r²SCAN's as relaxed, and those by extent count from form A. Directions and planes are in the conventional cell, and stand for their equivalents, which together may span more dimensions than one path does. All but the lowest had a lighter search, and so are upper bounds.", "r2SCAN_barriers_by_extent_of_travel_eV": {"along [0 1 0]": 1.46, "within the (0 0 1) plane": 2.07, "in all three dimensions": 2.61}, "if_it_never_rests_on_a_host_site": {"r2SCAN_barrier_eV": 1.05, "from_a_form_whose_r2SCAN_energy_is_eV": 0.41, "which_is": "Ge between the sites. Nearest to the guest are 4 O at 1.75 to 1.76 Å."}}, "path": {"about": "Structures and energies here are r²SCAN's as relaxed, before the final single points, and energies count from form A. A letter stands for all of a form's copies by symmetry, and a hop may be taken either way. Up to five of the lowest forms are listed, with those on the path. Other atoms than those named may lie well off their sites.", "forms": {"A": {"r2SCAN_energy_eV": 0.0, "is": "Ge on a site of Zn, with a displaced Zn atom 2.8 Å from it. Nearest to the guest are 5 O at 1.77 to 2.02 Å."}, "B": {"r2SCAN_energy_eV": 0.1, "is": "Ge on a site of Zn, with a displaced Zn atom 2.8 Å from it. Nearest to the guest are 5 O at 1.77 to 2.00 Å."}, "C": {"r2SCAN_energy_eV": 0.28, "is": "Ge on a site of Ga, with a displaced Ga atom 2.8 Å from it. Nearest to the guest are 5 O at 1.77 to 2.01 Å."}, "D": {"r2SCAN_energy_eV": 0.41, "is": "Ge between the sites. Nearest to the guest are 4 O at 1.75 to 1.76 Å."}, "E": {"r2SCAN_energy_eV": 0.65, "is": "Ge 0.4 Å from a site of Zn, with a displaced Zn atom 2.8 Å from it. Nearest to the guest are 4 O at 1.74 to 1.81 Å."}, "F": {"r2SCAN_energy_eV": 0.87, "is": "Ge between the sites. Nearest to the guest are 5 O at 1.75 to 1.93 Å."}, "G": {"r2SCAN_energy_eV": 0.9, "is": "Ge between the sites. Nearest to the guest are 5 O at 1.80 to 1.99 Å."}}, "hops": [{"hop": 1, "between": ["D", "G"], "largest_moves": "Ge by 1.4 Å", "r2SCAN_energies_along_it_eV": [0.41, 0.51, 0.86, 1.03, 1.46, 1.05, 0.9], "is_the_highest": true}, {"hop": 2, "between": ["F", "G"], "largest_moves": "Ge by 0.6 Å, O by 0.6 Å and O by 0.5 Å", "r2SCAN_energies_along_it_eV": [0.87, 1.04, 0.99, 0.96, 0.9]}], "a_sequence_of_hops_that_repeats": [1, 2, 2, 1], "at_the_highest_saddle": "Nearest to the guest are 6 O at 1.81 to 2.16 Å.", "r2SCAN_top_of_the_lowest_path_found_that_passes_through_A_as_relaxed_eV": 2.23}, "r2SCAN_as_relaxed_by_sites_in_the_supercell_eV": {"84": 1.28, "252": 1.46, "84, for the larger cell's form and saddle": 1.23}, "structures": {"about": "The cells are the host's r²SCAN ones. The atoms are those within 4.5 Å of the guest, in Å from it, as r²SCAN relaxed them. The saddle needn't lie beside the lowest form.", "space_group": "P2/m (10)", "conventional_cell_ang": [[5.758, 0.0, 0.0], [0.0, 3.296, 0.0], [-2.003, 0.0, 8.598]], "supercell_ang": [[7.76, 9.887, -8.598], [7.76, -9.887, -8.598], [-9.513, 9.887, -8.598]], "lowest_form": ["Ge 0.00 0.00 0.00", "O 0.95 1.49 -0.09", "O -1.79 -0.05 -0.13", "O 0.95 -1.56 -0.13", "O 0.00 -0.11 1.89", "O 0.12 -0.06 -2.01", "Zn 1.01 -1.83 1.80", "Ga 1.02 1.62 -2.53", "Zn -1.93 -0.07 -2.53", "Ga 1.01 -1.74 -2.51", "Zn -0.03 3.30 0.16", "Ga 2.90 1.57 0.07", "Ga -2.90 1.64 0.06", "Ga -2.90 -1.77 0.06", "Ga 3.05 -1.71 -0.06", "Zn -0.10 -3.57 0.03", "In 0.96 1.59 3.11", "In -1.97 -0.08 3.11", "O 2.79 1.57 -2.01", "O -1.97 3.25 -0.13", "O -2.86 1.55 1.98", "O 2.86 1.53 2.00", "O 0.11 3.19 -2.13", "O -0.04 3.20 2.12", "O 3.84 -0.04 -0.17", "O -2.88 1.56 -2.02", "O -2.84 -1.71 1.97", "O 2.81 -1.72 -2.03", "O 2.92 -1.74 1.91", "O -2.87 -1.70 -2.01", "O 0.13 -3.35 -2.10", "O -2.01 -3.42 -0.12", "O -0.02 -3.39 2.08", "Zn -1.87 3.23 -2.47"], "highest_saddle": ["Ge 0.00 0.00 0.00", "O -1.51 0.99 0.07", "O 1.65 -0.81 -0.03", "O -0.20 -0.47 -1.78", "O 0.34 0.49 1.87", "O 1.05 1.83 -0.10", "O -1.09 -1.84 0.32", "In -0.73 -1.24 2.35", "Zn -1.55 1.10 -2.03", "Ga 1.70 -0.77 -2.08", "In 2.52 0.87 1.26", "In -0.55 2.56 1.39", "Zn -1.31 -2.27 -1.74", "Ga 1.44 2.45 -1.95", "O 2.51 0.89 -2.20", "O -0.40 2.62 -2.29", "O 0.70 -2.69 2.41", "In 2.50 -2.45 1.23", "In -3.43 0.92 1.17", "O -2.71 -0.72 2.48", "O 2.49 -2.44 -2.15", "O -3.45 0.93 -2.09", "O 3.39 -0.77 2.33", "O -2.50 2.51 2.29", "In -0.36 -4.08 1.13", "In -3.41 -2.35 1.16", "O 1.54 -4.02 0.06", "O 1.42 -0.76 -4.02", "O -4.30 -0.73 0.07", "O -1.27 0.87 -4.12", "O -1.42 4.17 0.23", "O 4.35 0.92 0.19", "O -0.36 -3.94 -2.05", "O -3.27 -2.35 -1.95", "Zn 0.47 0.89 4.38"]}, "notes_on_the_results": {"doubts": ["In r²SCAN a form with the displaced host atom further from the guest, or the host further rearranged, lies up to 0.9 eV below the lowest compact form. It isn't the zero here, so the barrier may be too low by that much, or the defect may break up before it travels."]}, "warnings_in_any_run_including_those_set_aside": {"cutoff_below_recommended": "The cutoff of 420 eV is below the recommended 500 eV.", "neb_end_point": "The last end point is at least 0.030 eV higher than another geometry on the same side of the energy maximum, so the barrier from this end point is underestimated.", "lost_moment": "An atom or the cell lost its initial magnetic moment."}, "run_times": ["a first look at one charge, with several r²SCAN relaxations side by side, in our DFT code (85 atoms): 212 s on 16 vCPUs (AMD EPYC).", "a stretch of the search, which is many r²SCAN relaxations and elastic bands, in our DFT code, 6 runs (85 to 253 atoms): 3,210 to 6,716 s each on 16 vCPUs (AMD EPYC, Intel Xeon).", "r²SCAN single point, in our DFT code, 2 runs (85 atoms): 14 to 19 s each on 16 vCPUs (AMD EPYC).", "r²SCAN single point, at the higher cutoff and on the finer mesh, in our DFT code, 3 runs (253 atoms): 319 to 376 s each on 16 vCPUs (AMD EPYC).", "relaxations in r²SCAN and then in HSE06, in our DFT code, 2 runs (85 atoms): 74 to 85 s each on 16 vCPUs (AMD EPYC).", "elastic bands in r²SCAN and then in HSE06, with their ends' relaxations, in our DFT code (85 atoms): 373 s on 16 vCPUs (AMD EPYC).", "HSE06 single point, in our DFT code (85 atoms): 57 s on 16 vCPUs (AMD EPYC).", "r²SCAN single points that test a closed shell against spin-polarised states, in our DFT code (253 atoms): 611 s on 16 vCPUs (AMD EPYC).", "r²SCAN and HSE06 single points that test a closed shell against spin-polarised states, in our DFT code, 2 runs (85 atoms): 213 to 361 s each on 16 vCPUs (AMD EPYC)."]}